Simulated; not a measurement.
{"formula": "Mg3WN4", "space_group": "Pmn2_1", "property": "point defect", "of": {"defect": "N on W's site"}, "method": {"name": "HSE06 supercell at one k-point, with the atoms held where r²SCAN left them after a search in PBEsol, and corrected for its size", "program": "VASP 6.6.1, with our DFT code for the band gap and the permittivities, and pydefect 0.10.1 for the correction", "known_error": "This sort of defect wasn't checked systematically, but donors' levels deeper than 0.1 eV were 0.3 eV from measured ones on average, and anion vacancies' 0.5 eV."}, "notes": ["Charges from +3 to −1 were calculated, in a supercell of 64 atoms whose images lie 10.3 Å apart. There, at one mean-value k-point, away from Γ, VASP relaxed 23 defect structures with PBEsol, and then, with r²SCAN, the best at each charge that the defect held. A relaxation stops, often at its first step in the second functional, once it is predicted to gain under 4 meV more in the first or 8 meV in the second, and that gain is counted. One that runs out of steps may have up to 50 meV left. The size correction (after Kumagai and Oba) uses a static permittivity of 8.0 to 9.9 by axis.", "This N has no valence electron left to give once the defect's charge is −1, so at +3 the further holes are on the host's atoms. Only the nearest neighbours are listed, so longer bonds may be left out.", "The remaining notes are on the crystal's structure and ground state.", "The gap in r²SCAN is typically 20 to 30% too narrow, by our tests."], "caution": "Some of these results are doubtful; see the notes after them.", "values": {"host_band_gap_eV": 4.83, "stable_charges": null, "transition_levels": [{"charges": "+3/+2", "above_valence_band_eV": 0.99, "below_conduction_band_eV": 3.83}, {"charges": "+2/0", "above_valence_band_eV": null, "below_conduction_band_eV": null}, {"charges": "0/-1", "above_valence_band_eV": 2.63, "below_conduction_band_eV": 2.19}]}, "structure": {"cell": {"a": 6.734, "b": 5.821, "c": 5.243}, "sites": [["Mg", "2a", 0, 0.1622, 0], ["Mg", "4b", 0.2477, 0.3312, 0.4994], ["W", "2a", 0, 0.8295, 0.4911], ["N", "2a", 0, 0.1361, 0.5978], ["N", "2a", 0, 0.8271, 0.1378], ["N", "4b", 0.2308, 0.6772, 0.5986]], "relaxed_in": "r²SCAN", "starting_structure": "a calculated one from the Open Quantum Materials Database"}, "ground_state": {"method": "r²SCAN", "program": "our DFT code", "energy_above_hull_meV_per_atom": 0, "magnetic_order": "none"}, "notes_on_the_results": {"notes": ["VASP then ran HSE06 on five of the defect's structures and on the perfect cell, with the atoms held. Those are the states that were stable in r²SCAN or might become so, and the hybrid hasn't tested any other charge. The valence-band top is the perfect cell's highest level, moved by r²SCAN's step from its k-point to the true top, and the gap of 4.8 eV is HSE06's by our DFT code. These values leave out spin–orbit coupling, which narrows the ground state's gap by 0.06 eV.", "The study in r²SCAN has these doubts. The closed shell at a charge of +1 came out unstable beside a stable open one, from whose structure it wasn't started. So a lower form or spin of it may have been missed, and its energy and levels aren't settled. A separate search, for the crystal's doping limits, found this defect lower, with a formation energy at the valence-band top of 15.04 eV at a charge of −2, 19.02 eV at −3 and 24.00 eV at −4. So which charges are stable isn't settled, nor is any level or energy that this undercuts. The hybrid ran only on its structures, so a level beside a charge of +1, −2, −3 and −4 isn't settled here either.", "As the Fermi level rises through the gap, the defect's charge seems to go from +3 to +2, then 0, then −1. (+3/+2) lies 0.99 eV above the valence-band top and 3.83 eV below the conduction-band bottom. (+2/0) isn't settled, and came out 1.66 eV above the valence-band top and 3.17 eV below the conduction-band bottom. It takes more than one electron at once (negative U), and there the charge +1 lies 0.40 eV higher. (0/−1) lies 2.63 eV above the valence-band top and 2.19 eV below the conduction-band bottom.", "Counting from the valence-band top, the study from r²SCAN's energies, in the same gap, has (+3/+2) at 0.99 eV; (+2/0) at 1.54 eV; (0/−1) at 2.61 eV. Not all of that study's levels are settled.", "At a charge of −1, it has 3 N at 1.34 to 1.37 Å, where W had 4 N at 1.87 Å (of which 1 N is now 2.97 Å away), and lies 0.7 Å off the site, and one Mg atom has moved 0.9 Å towards the defect's site. At a charge of 0, with one unpaired electron and 89% of the atoms' spin on one N, it has 3 N at 1.36 Å, where W had 4 N at 1.87 Å (of which 1 N is now 2.91 Å away), and lies 0.7 Å off the site. At a charge of +2, with one unpaired electron and 86% of the atoms' spin on two N, it has 3 N at 1.29 to 1.51 Å, where W had 4 N at 1.87 Å (of which 1 N is now 2.31 Å away), and lies 0.6 Å off the site, and one N atom has moved 1.7 Å off its site, and two N have formed a bond of 1.34 Å. At a charge of +3, it has 3 N at 1.27 to 1.62 Å, where W had 4 N at 1.87 Å (of which 1 N is now 2.36 Å away), and lies 0.7 Å off the site, and one N atom has moved 1.7 Å off its site, and two N have formed a bond of 1.21 Å.", "At a charge of +1, HSE06 leaves a force of 1.4 eV/Å, net of any in the perfect cell, on an atom of a localised state that misses being stable by 0.40 eV, so that state might gain up to some tenths of an eV by relaxing.", "HSE06 often makes so wide a gap too narrow, by a few tenths of an eV or, in the widest, by over 2 eV, so levels may lie further from one edge or both than is given, and one just inside the true gap may be missed."]}, "run_times": {"this_property": ["Our DFT code, r²SCAN single point (16 atoms, 48 k-points): 9 s on 4 vCPUs (Intel Xeon 6975P-C).", "Our DFT code, HSE06 single point with band energies (16 atoms, 36 k-points, bands at 8 k-points): 68 s on 16 vCPUs (AMD EPYC).", "Our DFT code, r²SCAN single point with band energies (16 atoms, 108 k-points, bands at 4 k-points): 16 s on 4 vCPUs (Intel Xeon 6975P-C).", "Our DFT code, r²SCAN DFPT Γ-point phonons, permittivity and Born charges with their ground state (16 atoms, 48 k-points, further k-points of its own for the field's response): 95 s on 4 vCPUs (Intel Xeon Platinum 8488C).", "pydefect, finite-size charge corrections, 27 runs: 1 to 3 s each on 4 vCPUs, summing to 66 s.", "Its runs, timed or not, include those on the perfect crystal, and the semilocal search for the defect's structures."]}}